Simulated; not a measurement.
{"formula": "YNbIr2Sb2", "space_group": "Pmn2_1", "property": "dielectric response", "method": {"name": "r²SCAN perturbation theory, at 0 K", "program": "dft"}, "notes": ["In our tests on crystals that have gaps under 1.5 eV and no Pb or Bi, the electronic permittivity was up to 40% off.", "The indices and the reflectance, at normal incidence, hold well below the gap and above the vibrations, and the polarisability is by Clausius and Mossotti's relation. A single permittivity is a mean over directions, and the single index and the reflectance follow from the mean electronic permittivity. The principal indices are listed lowest first, and the birefringence is their spread.", "Tensors have x along a and y in the plane of a and b, and a Born tensor is that of the atom at its site's listed position, with a row for each direction of the field. An element's sites are numbered in the structure's order.", "The listed frequencies are harmonic, at Γ and transverse, with each degenerate set given once. Stability away from Γ wasn't calculated.", "The static permittivity is for a cell that keeps its shape, so it leaves out any part from a piezoelectric strain.", "The values leave out spin–orbit coupling."], "caution": "Some of these results are doubtful; see the notes after them.", "structure": {"cell": {"a": 4.496, "b": 9.027, "c": 6.358}, "sites": [["Y", "2a", 0, 0.1243, 0], ["Nb", "2a", 0, 0.6198, 0.0139], ["Ir", "2a", 0, 0.3901, 0.2745], ["Ir", "2a", 0, 0.8498, 0.2322], ["Sb", "2a", 0, 0.1281, 0.4955], ["Sb", "2a", 0, 0.6262, 0.5212]], "relaxed_in": "r²SCAN", "starting_structure": "a calculated one from the Open Quantum Materials Database"}, "values": {"static_permittivity": 22.8, "electronic_permittivity": 16.3, "ionic_permittivity": 6.47, "refractive_index": 4.04, "principal_refractive_indices": [4.021, 4.043, 4.056], "birefringence": 0.035, "reflectance_below_the_gap": 0.364, "electronic_polarisability_Å3_per_formula_unit": 25.8, "static_permittivity_tensor": [[22.4, 0, 0], [0, 23.3, 0], [0, 0, 22.7]], "electronic_permittivity_tensor": [[16.2, 0, 0], [0, 16.3, 0], [0, 0, 16.5]], "born_charges_e": [{"site": "Y", "mean": 2.43, "tensor": [[2.23, 0, 0], [0, 2.8, -0.42], [0, 0.02, 2.28]]}, {"site": "Nb", "mean": 3.36, "tensor": [[3.64, 0, 0], [0, 3.0, 0.03], [0, -0.03, 3.44]]}, {"site": "Ir1", "mean": -5.34, "tensor": [[-5.39, 0, 0], [0, -5.02, 0.7], [0, 0.31, -5.6]]}, {"site": "Ir2", "mean": -4.43, "tensor": [[-4.47, 0, 0], [0, -4.6, -0.53], [0, -0.45, -4.21]]}, {"site": "Sb1", "mean": 1.73, "tensor": [[2.16, 0, 0], [0, 1.52, -0.08], [0, -0.22, 1.52]]}, {"site": "Sb2", "mean": 2.24, "tensor": [[1.84, 0, 0], [0, 2.3, -0.16], [0, -0.11, 2.57]]}], "infrared_active_frequencies_cm-1": [71, 85, 90, 106, 110, 114, 131, 134, 138, 147, 151, 154, 160, 161, 176, 179, 181, 183, 196, 197, 201, 209, 215, 221, 229, 249, 250], "permittivity_that_each_adds": [0.55, 0.08, 0.08, 0.06, 0.0, 0.01, 0.06, 0.14, 0.05, 0.25, 0.19, 0.13, 0.32, 0.47, 0.54, 0.43, 0.44, 0.99, 0.13, 0.8, 0.28, 0.03, 0.0, 0.07, 0.15, 0.18, 0.04], "other_optical_frequencies_cm-1": [81, 106, 134, 160, 194, 215], "highest_polar_longitudinal_frequency_cm-1": 255}, "ground_state": {"method": "r²SCAN", "program": "dft", "energy_above_hull_meV_per_atom": 0, "magnetic_order": "none"}, "notes_on_the_results": {"notes": ["The k-mesh may be coarse for the vibrations. It wasn't refined further, since a small error in their forces would change the static permittivity by under 4%.", "The least direct gap is only 1.24 eV in r²SCAN, whose gaps are usually too narrow, so the electronic permittivity and the figures that grow with it may be too large. In our tests r²SCAN's ε∞ was 7% above measurement in GaAs, but 29% in Cu₂O, whose band edge has d states.", "Of the 6.47 that the ions add to the mean permittivity, 0.99 comes from the vibration at 183 cm⁻¹ (kinetic energy 68% Nb and 27% Ir), 0.80 from that at 197 cm⁻¹ (64% Nb, 18% Ir and 14% Y) and 0.55 from that at 71 cm⁻¹ (46% Ir, 34% Sb and 18% Y). The polar vibrations' mean frequency, weighted by what each adds and taken over inverse squares, is 143 cm⁻¹.", "The lowest optical vibration's kinetic energy is 46% Ir, 34% Sb and 18% Y, and the highest one's 78% Nb and 10% Sb.", "The remaining notes are on the crystal's structure and ground state.", "Without spin–orbit coupling, a narrow gap in r²SCAN of a compound of Sb, Te, Hg or Tl can be too wide as well as too narrow."], "on_the_method": {"known_error": "In our tests against measurements, in r²SCAN, electronic permittivities over 5, in transition metals' compounds, were typically 16% too high (12 crystals), and static ones from 20 to 40 were 16% off (20, mostly measured at room temperature)."}}, "run_times": {"this_property": ["r²SCAN DFPT Γ-point phonons, permittivity and Born charges with their ground state (12 atoms, 96 k-points, further k-points of its own for the field's response): 2.4 min on 16 vCPUs (Intel Xeon)."]}}